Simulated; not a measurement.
{"material": "amorphous Ga₅₆Al₃₆Sn₈ oxide", "family": "amorphous oxide semiconductors", "design": {"base": "Ga", "second": "Sn", "second_percent": 8, "third": "Al", "third_percent": 36, "fourth": null, "fourth_percent": 0}, "nominal_atomic_percent": {"Al": 14.17, "Ga": 22.05, "O": 60.63, "Sn": 3.15}, "method": "One cell of this glass, which learned potentials quenched from the melt and DFT then relaxed. One cell's values scatter about the glass's. Springs kept the hot anions from pairing. So fast a quench leaves more disorder than a real glass has, and the composition may really crystallise or unmix. VASP then calculated the cells in r²SCAN+rVV10 at one k-point, without spin. A cell counts as relaxed if no force is over 0.15 eV/Å. A learned potential proposes how the ions follow a strain or a field, and directions in which it slides are pinned. That can leave one cell's modulus a fifth too high. The moduli are Voigt's averages, an upper bound. Neighbours are counted within 1.32 times the cation's usual distance to its three nearest anions, and their means are over the cations. The mean bond length averages each kind of bond's median. The formation energy is from the elements' crystals and molecules, whose runs had their own cutoff and k-meshes, with no correction. The electrons' responses are plain r²SCAN's. The spectrum is of independent electrons on a finer mesh, with the empty bands raised by HSE06's shift. Tauc's line is fitted where α is 30,000 to 200,000 per cm, and no gap is given where it ends well below the cells' lowest transitions. The index is at 633 nm, from ε∞ in a finite field, with that spectrum's dispersion.", "check_against_measurements": {"summary": "Against measurements on dense films and bulk glasses of oxides and oxynitrides, this method's mean error, and its root-mean-square error in a change, were: density 1% low and 5% (45 cases); Young's modulus 18% low and 21% (29 cases); index 1% high and 3% (34 cases); dielectric constant κ 3% low and 37% (76 cases); Tauc gap 13% low and 23% (31 cases, and 1 with no value). Over amorphous materials of all sorts, they were 1% high and 2% for 50 bond lengths, and 1% high and 13% for 53 coordination numbers. No formation energy or thermal conductivity was compared.", "properties": {"density": {"bar": "met", "least_change_taken_as_resolved": "12%"}, "Young's modulus": {"bar": "missed, with an error in a change of 21% (23% among films), against a bar of 11% and 64% for predicting no change", "least_change_taken_as_resolved": "26%"}, "refractive index": {"bar": "missed, with an error in a change of 4.1% among films, against a bar of 3.5% and 19% for predicting no change", "least_change_taken_as_resolved": "7%"}, "dielectric constant κ": {"bar": "missed, with an error in a change of 37% (45% among films), against a bar of 15% and 90% for predicting no change", "least_change_taken_as_resolved": "57%"}, "mean bond length": {"bar": "missed, with an error in a change of 2.7% among films, against a bar of 2% and 22% for predicting no change", "least_change_taken_as_resolved": "4%"}, "mean coordination number": {"bar": "missed, with an error in a change of 13% (15% among films), against a bar of 10% and 69% for predicting no change", "least_change_taken_as_resolved": "17%"}}}, "atoms_in_the_cell": {"Al": 14, "Ga": 22, "O": 60, "Sn": 3}, "density_g_per_cm3": 4.684, "youngs_modulus_gpa": 144.397, "mean_coordination": 4.667, "mean_bond_length_angstrom": 1.882, "formation_energy_ev_per_atom": -2.406, "static_dielectric_constant": 9.367, "refractive_index": 1.821, "bulk_modulus_gpa": 121.3, "shear_modulus_gpa": 55.469, "electronic_dielectric_constant": 3.237, "hse06_gap_between_levels_at_gamma_ev": 3.957, "failures": [], "structure_from_the_learned_potential": {"cubic_cell_side_angstrom": 10.479, "positions_angstrom": {"Al": [[5.879, 9.456, 2.382], [6.621, 4.213, 7.566], [3.429, 8.017, 3.015], [0.84, 6.596, 2.019], [9.686, 8.377, 5.306], [7.218, 8.14, 10.131], [0.865, 5.635, 5.134], [8.753, 6.211, 0.342], [1.184, 3.673, 2.95], [5.749, 6.266, 1.966], [4.698, 9.277, 5.497], [0.82, 4.493, 9.915], [2.493, 3.204, 5.347], [1.779, 8.808, 5.676]], "Ga": [[5.832, 2.542, 5.278], [7.001, 8.253, 4.58], [3.416, 0.281, 1.12], [9.379, 6.207, 7.638], [8.485, 0.099, 0.984], [7.963, 1.375, 7.692], [3.798, 6.206, 5.721], [5.301, 0.699, 7.851], [3.468, 3.145, 8.109], [8.301, 0.281, 3.723], [0.735, 1.69, 0.441], [5.771, 2.367, 10.154], [1.956, 6.962, 8.381], [7.364, 3.326, 2.649], [4.574, 8.109, 10.286], [8.475, 5.977, 3.205], [3.345, 5.459, 0.224], [8.738, 3.113, 10.081], [4.292, 3.18, 2.358], [9.754, 8.915, 8.733], [0.826, 9.747, 2.845], [6.078, 6.898, 7.456]], "O": [[5.718, 2.718, 3.431], [4.199, 7.127, 1.413], [9.561, 10.098, 2.449], [3.535, 9.619, 10.134], [7.144, 3.058, 0.772], [9.883, 5.101, 6.041], [3.779, 1.366, 8.625], [8.535, 7.121, 4.595], [3.185, 9.018, 4.639], [0.588, 5.721, 8.463], [0.079, 2.949, 9.207], [6.02, 9.039, 0.619], [0.706, 3.1, 4.587], [4.391, 1.874, 0.957], [6.477, 1.19, 6.508], [4.161, 2.801, 5.998], [7.86, 3.12, 8.449], [4.63, 4.694, 1.35], [5.305, 3.508, 8.683], [4.098, 9.597, 2.326], [9.36, 1.628, 0.582], [6.422, 7.777, 2.875], [0.999, 5.426, 3.332], [8.182, 2.059, 3.952], [9.395, 1.97, 6.493], [0.47, 9.618, 4.637], [9.543, 6.769, 1.844], [8.554, 9.312, 10.223], [7.129, 3.735, 5.88], [8.912, 7.181, 9.374], [9.428, 8.03, 7.071], [1.665, 0.525, 1.71], [2.781, 7.562, 6.797], [5.804, 7.904, 5.943], [3.533, 6.78, 9.382], [9.384, 0.247, 8.215], [9.505, 4.705, 0.072], [6.838, 5.178, 2.856], [5.814, 9.831, 4.257], [1.535, 10.278, 6.826], [5.048, 5.468, 6.915], [4.323, 9.804, 7.15], [7.132, 0.245, 2.217], [2.856, 3.182, 3.475], [5.974, 7.992, 8.875], [6.56, 0.913, 9.19], [2.394, 4.975, 5.699], [0.727, 7.352, 5.297], [1.148, 8.566, 8.936], [4.019, 6.621, 3.958], [2.629, 4.148, 9.475], [7.533, 5.746, 7.697], [9.08, 4.221, 3.272], [1.108, 3.295, 1.238], [1.68, 8.101, 2.433], [7.028, 6.544, 0.564], [1.521, 5.826, 0.608], [8.317, 9.551, 5.059], [1.92, 2.704, 7.017], [1.333, 0.777, 9.431]], "Sn": [[0.454, 1.545, 7.717], [9.163, 3.409, 5.17], [2.623, 10.046, 8.452]]}}, "structure_relaxed_by_dft": {"cubic_cell_side_angstrom": 10.459, "positions_angstrom": {"Al": [[5.866, 9.454, 2.384], [6.595, 4.21, 7.538], [3.42, 7.997, 2.996], [0.837, 6.584, 2.007], [9.666, 8.369, 5.307], [7.224, 8.13, 10.114], [0.861, 5.631, 5.122], [8.731, 6.195, 0.346], [1.177, 3.669, 2.941], [5.728, 6.256, 1.972], [4.68, 9.261, 5.487], [0.823, 4.483, 9.893], [2.484, 3.189, 5.331], [1.777, 8.789, 5.665]], "Ga": [[5.824, 2.513, 5.264], [6.984, 8.24, 4.581], [3.411, 0.281, 1.116], [9.358, 6.192, 7.623], [8.444, 0.12, 0.985], [7.953, 1.374, 7.676], [3.798, 6.188, 5.702], [5.306, 0.662, 7.862], [3.473, 3.138, 8.07], [8.27, 0.278, 3.733], [0.738, 1.693, 0.437], [5.755, 2.371, 10.135], [1.965, 6.932, 8.359], [7.35, 3.322, 2.643], [4.588, 8.094, 10.261], [8.453, 5.975, 3.201], [3.345, 5.447, 0.213], [8.721, 3.109, 10.053], [4.28, 3.173, 2.351], [9.744, 8.898, 8.731], [0.813, 9.73, 2.841], [6.053, 6.884, 7.45]], "O": [[5.702, 2.708, 3.422], [4.187, 7.114, 1.404], [9.523, 10.071, 2.45], [3.53, 9.591, 10.119], [7.129, 3.062, 0.769], [9.86, 5.094, 6.023], [3.781, 1.357, 8.619], [8.525, 7.112, 4.598], [3.176, 8.993, 4.619], [0.587, 5.699, 8.439], [0.081, 2.943, 9.18], [6.027, 9.034, 0.625], [0.694, 3.085, 4.57], [4.38, 1.874, 0.949], [6.465, 1.165, 6.501], [4.152, 2.799, 5.991], [7.846, 3.126, 8.419], [4.635, 4.686, 1.341], [5.302, 3.506, 8.666], [4.09, 9.574, 2.324], [9.343, 1.64, 0.596], [6.401, 7.773, 2.873], [1.0, 5.421, 3.324], [8.158, 2.062, 3.948], [9.38, 1.96, 6.47], [0.461, 9.61, 4.638], [9.524, 6.771, 1.837], [8.559, 9.296, 10.221], [7.12, 3.719, 5.865], [8.883, 7.167, 9.363], [9.419, 8.019, 7.064], [1.659, 0.531, 1.712], [2.783, 7.541, 6.77], [5.76, 7.869, 5.921], [3.561, 6.759, 9.338], [9.371, 0.246, 8.208], [9.494, 4.7, 0.074], [6.81, 5.173, 2.875], [5.797, 9.834, 4.26], [1.526, 10.245, 6.815], [5.039, 5.433, 6.907], [4.306, 9.769, 7.141], [7.094, 0.278, 2.223], [2.842, 3.169, 3.471], [5.986, 8.012, 8.848], [6.569, 0.908, 9.195], [2.382, 4.959, 5.688], [0.727, 7.344, 5.29], [1.158, 8.538, 8.928], [4.012, 6.593, 3.927], [2.625, 4.136, 9.444], [7.515, 5.736, 7.675], [9.072, 4.218, 3.25], [1.117, 3.307, 1.228], [1.671, 8.085, 2.426], [7.007, 6.531, 0.571], [1.519, 5.83, 0.589], [8.295, 9.539, 5.084], [1.913, 2.683, 6.991], [1.33, 0.767, 9.41]], "Sn": [[0.453, 1.54, 7.696], [9.144, 3.403, 5.156], [2.62, 10.022, 8.44]]}}, "run_times": ["melt and quench on the learned potential PET-MAD-S 1.6 (with VASP's single points, to correct its pressure), 6 runs (99 to 102 atoms): 2,956 to 4,587 s each on 16 vCPUs (AMD EPYC).", "r²SCAN+rVV10 relaxation in VASP, 6 runs (99 to 102 atoms): 454 to 2,217 s each on 16 vCPUs (AMD EPYC, Intel Xeon).", "r²SCAN response to a field in VASP, 4 runs (99 atoms): 804 to 1,861 s each on 16 vCPUs (AMD EPYC, Intel Xeon).", "r²SCAN+rVV10 force constants in VASP, 4 runs (99 atoms): 990 to 1,600 s each on 16 vCPUs (AMD EPYC, Intel Xeon).", "r²SCAN+rVV10 elastic constants in VASP, 6 runs (99 to 102 atoms): 1,614 to 2,535 s each on 16 vCPUs (AMD EPYC, Intel Xeon).", "HSE06 levels in VASP, 4 runs (99 atoms): 169 to 297 s each on 16 vCPUs (AMD EPYC, Intel Xeon).", "r²SCAN optical spectrum in VASP, 4 runs (99 atoms): 1,585 to 2,262 s each on 16 vCPUs (AMD EPYC)."]}